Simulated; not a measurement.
{"formula": "Ca3Ga2O6", "space_group": "I4/mmm", "property": "Seebeck coefficient against doping and temperature", "of": {"carriers": "electrons"}, "method": {"name": "Boltzmann equation at a constant relaxation time, on HSE06's bands with spin–orbit coupling, as our own script fitted them to its levels and r²SCAN's", "program": "The DFT code and BoltzTraP2 26.3.1", "known_error": "In our only tests with gaps over 1 eV in r²SCAN, on three oxides and TiCoSb, whose gaps reach 2.2 eV, it fell short of all 14 measured coefficients, typically by a third. Our checks add no k-points between the lines that a note describes, so a value can occasionally be off by several times what they show, above all where many bands cross near an edge, as in a supercell."}, "notes": ["Each mass is that of one parabolic band with as many electrons and the same conductivity or Seebeck coefficient.", "The values without an axis are for grains of all orientations side by side.", "While one sign of carrier conducts, the coefficient depends on how the relaxation time changes with energy, and not on its length. The second set of values has scattering in proportion to the density of states, which in doped crystals missed measurements by more, nearly always falling short, and sometimes had the wrong sign.", "The highest power factor is sought among the dopings of 10¹⁷ to 10²¹ per cm³ that give the coefficient the carriers' own sign, and leave the Fermi level within 0.5 eV of the gap.", "Doping only moves the Fermi level in the static crystal's bands, which is crude at 10²¹ per cm³. Phonon drag and polarons are left out, and whether the crystal can be so doped or so heated isn't calculated.", "The remaining notes are on the crystal's structure and ground state.", "The gap in r²SCAN is typically 20 to 30% too narrow, by our tests."], "caution": "Some of these results are doubtful; see the notes after them.", "values": {"net_doping_per_cm3": [1e+18, 1e+19, 1e+20, 1e+21], "seebeck_coefficient_microvolt_per_K": {"300 K": [-393, -204, -69, null], "600 K": [-490, -295, -126, null], "900 K": [-546, -349, -167, null]}, "seebeck_coefficient_with_scattering_by_density_of_states_microvolt_per_K": {"300 K": [-343, -157, -32, null], "600 K": [-431, -238, -80, null], "900 K": [-489, -293, -123, null]}, "seebeck_coefficient_by_axis_microvolt_per_K": {"a": {"300 K": [-395, -206, -73, null], "600 K": [-494, -300, -132, null], "900 K": [-552, -355, -172, null]}, "c": {"300 K": [-382, -191, -39, null], "600 K": [-454, -258, -70, null], "900 K": [-489, -291, -94, null]}}, "conductivity_over_relaxation_time_1e18_per_ohm_m_s": {"300 K": [0.066, 0.65, 5.9, null], "600 K": [0.062, 0.61, 5.6, null], "900 K": [0.058, 0.57, 5.4, null]}, "conductivity_over_relaxation_time_by_axis_1e18_per_ohm_m_s": {"a": {"300 K": [0.085, 0.84, 7.9, null], "600 K": [0.081, 0.81, 7.7, null], "900 K": [0.078, 0.78, 7.5, null]}, "c": {"300 K": [0.029, 0.28, 1.9, null], "600 K": [0.022, 0.22, 1.5, null], "900 K": [0.017, 0.16, 1.2, null]}}, "fermi_level_above_the_conduction_band_bottom_eV": {"300 K": [-0.05, 0.02, 0.15, null], "600 K": [-0.16, -0.04, 0.14, null], "900 K": [-0.3, -0.11, 0.11, null]}, "conductivity_mass_in_electron_masses": {"300 K": [0.43, 0.43, 0.48, null], "600 K": [0.46, 0.46, 0.5, null], "900 K": [0.49, 0.49, 0.52, null]}, "seebeck_mass_in_electron_masses": {"300 K": [0.46, 0.46, 0.51, null], "600 K": [0.49, 0.49, 0.52, null], "900 K": [0.5, 0.5, 0.51, null]}, "highest_power_factor_over_relaxation_time_1e10_W_per_m_K2_s": {"300 K": 3.1, "600 K": 9.0, "900 K": 15}, "doping_at_that_power_factor_per_cm3": {"300 K": 3e+19, "600 K": 9e+19, "900 K": 1e+20}, "seebeck_coefficient_at_that_power_factor_microvolt_per_K": {"300 K": -127, "600 K": -133, "900 K": -148}, "gap_of_these_bands_eV": 3.3}, "structure": {"cell": {"a": 3.766, "c": 18.958}, "sites": [["Ca", "2a", 0, 0, 0], ["Ca", "4e", 0, 0, 0.1821], ["Ga", "4e", 0, 0, 0.3977], ["O", "4e", 0, 0, 0.2999], ["O", "8g", 0, 0.5, 0.0818]], "relaxed_in": "r²SCAN", "starting_structure": "a calculated one from the Open Quantum Materials Database"}, "ground_state": {"method": "r²SCAN", "program": "dft", "energy_above_hull_meV_per_atom": 68, "magnetic_order": "none"}, "notes_on_the_results": {"notes": ["The bands are r²SCAN's, corrected by a fit to HSE06's own levels at 53 k-points. Near the edges the fit misses a point that is left out of it by about 2 meV, on average.", "The bands have a gap of 3.30 eV, against a gap of 2.24 eV in r²SCAN with spin–orbit coupling.", "Within 0.3 eV of their bottom, the conduction bands have minima at Γ (one valley).", "The sums count the calculated bands' states within 1.2 eV of the band edges, with BoltzTraP2's limit on the Fermi function's argument (fd._FD_XMAX) set to 60. For the second set, our script finds the mean squared velocity at each energy in bins of 0.005 meV, on up to eight randomly shifted k-meshes.", "BoltzTraP2 interpolated the bands from 403 k-points that symmetry leaves distinct, and misses further points near the edges by about 1 meV. The crystal's lattice planes lie up to 9.5 Å apart, so each k-point near a band edge was put on a line of 16 across the zone, at right angles to those planes. As a check, the sums were repeated with lines of half as many, and with a Fourier series that is smoother from one line to the next, each time with other random shifts. That changes the given tables of Seebeck coefficients and conductivities by 1% or less, with a coefficient's size taken as at least 86 μV/K and at most 500.", "A null Seebeck coefficient at one doping is where the Fermi level would lie over 0.5 eV beyond the gap, which wasn't calculated."]}, "run_times": {"this_property": ["r²SCAN+SOC single point with band energies, 3 runs (11 atoms, 72 k-points): from 9 s (bands at 27 k-points) to 18 s (bands at 98 k-points) on 16 vCPUs (AMD EPYC), summing to 38 s.", "r²SCAN+SOC single point with band energies (11 atoms, 72 k-points, bands at 6 k-points): 15 s on 4 vCPUs (AMD EPYC).", "Gaussian-process model of a hybrid's correction to the bands, 3 runs: 2 s each on 4 vCPUs (AMD EPYC), summing to 6 s.", "HSE06+SOC single point with band energies, 2 runs (11 atoms, 25 k-points, light settings): 36 s (bands at 20 k-points) and 63 s (bands at 27 k-points) on 16 vCPUs (AMD EPYC).", "r²SCAN+SOC single point with band energies, 2 runs (11 atoms, 72 k-points, bands at 142 k-points): 41 to 84 s each on 16 vCPUs (Intel Xeon).", "BoltzTraP2, band interpolation and Boltzmann transport, 3 runs (11 atoms, 8 bands): from 14 s to 17 s (both of those: 403 irreducible k-points) on 4 vCPUs (AMD EPYC), summing to 47 s.", "BoltzTraP2, band interpolation and search for valleys (11 atoms, 8 bands, 125 irreducible k-points): 3 s on 4 vCPUs (AMD EPYC).", "Together these used 75 vCPU-minutes."]}}